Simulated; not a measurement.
{"formula": "C12H13N3O2S", "space_group": "P-1", "property": "orbital make-up of the electronic states", "method": {"name": "r²SCAN+rVV10, with Löwdin's projections of the states", "program": "our DFT code", "known_error": "In our tests on 61 crystals, our DFT code and VASP agreed within 0.05 eV on a centre and 1 point on a share nine times in ten, but another choice of orbitals often changes a share by 10 to 60% of itself, and typically moves a centre by 0.1 eV, or by 0.3 for an early metal's d and 0.7 for a metal's p."}, "notes": ["Our DFT code projects the states on free atoms' orbitals, made orthogonal by Löwdin's method, and our own script averages over energy, so counts and shares are approximate.", "A shell's centre is the mean energy of the middle 80% of its filled states, over all its element's atoms, and its marks are the means around their 10% and 90% points. Its count includes its share of the bonds, so a formally empty shell has one too.", "What a shell has below the lowest energy that is counted, as in the 2s bands of N, O and F, is left out, so its count can be short.", "Energies are from the valence-band top, and states are counted down to −12 eV. A shell may have gaps between its marks, so its centre is a mean and needn't be a level. Weight in a distant band can pull a mark far out, and the centre too.", "The shares of the highest filled and the lowest empty state are means over any states that are degenerate with them. Those within 0.3 eV can differ, since a flatter band nearby can outweigh that state.", "The rest of the states lies in shells that aren't named, such as most elements' outer s, or in no orbital, as between the atoms.", "The remaining notes are on the crystal's structure and ground state.", "In a crystal of molecules, the gap in r²SCAN+rVV10 was typically 35 to 45% narrower than by G₀W₀ in our tests."], "structure": {"cell": {"a": 6.563, "b": 8.307, "c": 11.289, "alpha": 97.73, "beta": 102.58, "gamma": 100.15}, "sites": [["C", "2i", 0.0242, 0.2836, 0.2194], ["C", "2i", 0.0174, 0.7027, 0.9051], ["C", "2i", 0.0706, 0.8597, 0.7453], ["C", "2i", 0.1512, 0.8313, 0.9955], ["C", "2i", 0.2045, 0.9881, 0.835], ["C", "2i", 0.2023, 0.8133, 0.1285], ["C", "2i", 0.2425, 0.975, 0.9588], ["C", "2i", 0.3477, 0.5015, 0.3099], ["C", "2i", 0.3379, 0.2768, 0.6055], ["C", "2i", 0.3408, 0.4639, 0.7727], ["C", "2i", 0.4583, 0.4492, 0.2229], ["C", "2i", 0.4578, 0.647, 0.3975], ["H", "2i", 0.0544, 0.4111, 0.0689], ["H", "2i", 0.0407, 0.8694, 0.6485], ["H", "2i", 0.0434, 0.7818, 0.373], ["H", "2i", 0.0614, 0.7523, 0.1547], ["H", "2i", 0.098, 0.4437, 0.388], ["H", "2i", 0.2769, 0.1, 0.8075], ["H", "2i", 0.2668, 0.9454, 0.3996], ["H", "2i", 0.2536, 0.1667, 0.5378], ["H", "2i", 0.2659, 0.9343, 0.1885], ["H", "2i", 0.2566, 0.5067, 0.8393], ["H", "2i", 0.3232, 0.7381, 0.1465], ["H", "2i", 0.3463, 0.0761, 0.0284], ["H", "2i", 0.3879, 0.3376, 0.1547], ["O", "2i", 0.1996, 0.6181, 0.5417], ["O", "2i", 0.4929, 0.1393, 0.404], ["N", "2i", 0.1512, 0.4179, 0.3108], ["N", "2i", 0.1849, 0.8525, 0.4324], ["N", "2i", 0.2355, 0.3285, 0.6881], ["S", "2i", 0.3379, 0.7457, 0.5039]], "relaxed_in": "r²SCAN+rVV10", "starting_structure": "a measured one from the Crystallography Open Database"}, "values": {"filled_shells": {"C 2p": {"electrons_per_atom": 2.8, "centre_eV": -5.06, "lower_mark_eV": -9.5, "upper_mark_eV": -1.3}, "H 1s": {"electrons_per_atom": 0.6, "centre_eV": -6.14, "lower_mark_eV": -9.9, "upper_mark_eV": -3.3}, "O 2p": {"electrons_per_atom": 4.8, "centre_eV": -4.05, "lower_mark_eV": -7.7, "upper_mark_eV": -2.5}, "N 2p": {"electrons_per_atom": 3.8, "centre_eV": -5.13, "lower_mark_eV": -9.8, "upper_mark_eV": -1.2}, "S 3p": {"electrons_per_atom": 1.4, "centre_eV": -7.87, "lower_mark_eV": -9.4, "upper_mark_eV": -5.0}}, "shares_within_0.3_eV_of_the_valence_band_top_percent": {"C 2p": 60, "N 2p": 36, "O 2p": 1, "H 1s": 1, "the rest": 2}, "shares_within_0.3_eV_of_the_conduction_band_bottom_percent": {"C 2p": 78, "N 2p": 9, "S 3p": 3, "O 2p": 2, "H 1s": 1, "the rest": 7}, "shares_of_the_highest_filled_state_percent": {"C 2p": 66, "N 2p": 30, "O 2p": 2, "H 1s": 1, "the rest": 1}, "shares_of_the_lowest_empty_state_percent": {"C 2p": 71, "N 2p": 14, "S 3p": 4, "O 2p": 2, "H 1s": 1, "the rest": 8}}, "ground_state": {"method": "r²SCAN+rVV10", "program": "our DFT code", "energy_above_hull_meV_per_atom": 214, "magnetic_order": "none"}, "notes_on_the_results": {"notes": ["The remaining notes are on the crystal's structure and ground state.", "Its volume ends 7% smaller than in the measured structure from which it began. The calculation leaves out thermal and zero-point expansion."]}, "run_times": {"this_property": ["Our DFT code, r²SCAN+rVV10 single point with density of states (62 atoms, 36 k-points, 315-point k-mesh for the density of states): 1.8 min on 16 vCPUs (AMD EPYC)."]}}